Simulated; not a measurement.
{"formula": "Sc2TaFe", "space_group": "P4mm", "property": "magnetic ground state among collinear orders", "method": {"name": "r²SCAN", "program": "dft", "known_error": "On metals of V to Ni other than oxides and halides in our tests, it told rightly whether a magnet has a net moment or is an antiferromagnet in 82 of 96, made strong magnets' net moments 14% too large on average, and gave moments to 13 of 22 that have no magnetic order. Its competing phases and elements may have used any of our builds. Put on one zero, their energies agreed within 0.13 meV per atom in nine of ten, but about one magnetic run in fifty ended in another state."}, "notes": ["The moments are spins alone, and a site's is that within a sphere whose radius is about 0.4 of its atom's shortest bond.", "A label such as Sc1 counts that element's sites, in the structure's order.", "The values with spin–orbit coupling rest on a further run, with no atom moved and the spins started along c. All the others leave it out.", "Moments that are too large can reverse the polarisation's sign, as they do in iron.", "r²SCAN puts the magnetic metals Cr, Fe and Co too low in energy beside many of their compounds, so one that has been made can seem unstable, most of all where that element is among its competing phases.", "In our tests r²SCAN made most magnetic metals' net moments too large, a few by over half. A weak moment can be several times too large, and even a large one may not be real."], "caution": "Some of these results are doubtful; see the notes after them.", "values": {"magnetic_order": "ferromagnetic", "kind_of_order_is_decided_in_this_method": true, "net_moment_μB_per_formula_unit": 1.48, "magnetisation_T": 0.22, "site_moments_μB": {"Sc1": -0.19, "Sc2": 0.2, "Ta": -0.21, "Fe": 1.78}, "spin_polarisation_at_fermi_level_percent": -12, "with_spin_orbit": {"sizes_of_spin_moments_μB": {"Sc": 0.2, "Ta": 0.2, "Fe": 1.78}, "net_spin_moment_μB_per_formula_unit": 1.51}, "without_it_on_the_same_k_points": {"sizes_of_spin_moments_μB": {"Sc": 0.2, "Ta": 0.2, "Fe": 1.78}, "net_spin_moment_μB_per_formula_unit": 1.48}, "list_of_orders": [{"order": "parallel spins", "energy_meV_per_magnetic_atom": 0}, {"order": "spins opposed in none of the Fe–Fe pairs at 3.13 Å, none at 4.42 Å and half at 7.90 Å", "energy_meV_per_magnetic_atom": 20}, {"order": "spins opposed in none of the Fe–Fe pairs at 3.13 Å, none at 4.42 Å and all at 7.90 Å", "energy_meV_per_magnetic_atom": 38}, {"order": "spins opposed in half of the Fe–Fe pairs at 3.13 Å, all at 4.42 Å and none at 7.90 Å", "energy_meV_per_magnetic_atom": 68}, {"order": "spins opposed in all of the Fe–Fe pairs at 3.13 Å, none at 4.42 Å and none at 7.90 Å", "energy_meV_per_magnetic_atom": 135}]}, "structure": {"cell": {"a": 3.126, "c": 7.895}, "sites": [["Sc", "1a", 0, 0, 0], ["Sc", "1b", 0.5, 0.5, 0.3536], ["Ta", "1a", 0, 0, 0.6127], ["Fe", "1b", 0.5, 0.5, 0.7826]], "relaxed_in": "r²SCAN", "starting_structure": "a calculated one from the Alexandria database"}, "ground_state": {"method": "r²SCAN", "program": "dft", "energy_above_hull_meV_per_atom": 127}, "notes_on_the_results": {"notes": ["By their coarse meshes of k-points, the list's energies can be several meV off.", "The polarisation is averaged over about 0.1 eV, and is negative since it favours the minority spin.", "This is the lowest state found from 13 collinear starts. The list's distances and energies, per Fe, are from rougher runs with fewer k-points, on the structure relaxed from parallel spins. With the two compared states relaxed and with the full k-points, the best other state of short period (spins opposed in none of the pairs at 3.13 Å, none at 4.42 Å and all at 7.90 Å) lies 19.3 meV per Fe higher. An order that turns over less often, as with two layers up and two down, or unevenly, as with one spin in four, lies closer to parallel spins, at +11.4 meV per Fe with the full k-points, but isn't counted as the best other state. The list leaves out further states, from +74 up.", "The best other state, which lay at +38 meV per Fe in the rougher runs, has relaxed into a structure that differs from the ground state's by a strain of up to 2.7% and shifts of up to 0.04 Å. A start with parallel spins that is relaxed from there reaches no clearly lower form."]}}